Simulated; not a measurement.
{"fragment": "NH2NH", "formula": "H3N2", "covered_by": "F*, 10 in the cell, or 9.8 a nm²", "face": "Ru(0001)", "about": "Part of a network of reactions for the thermal atomic layer deposition of Ru on itself. The slab was cut from the crystal at rev-vdW-DF2's lattice (a = 2.711, c = 4.276 Å), and is 6.4 Å thick, with its lowest 50% of atoms held. In rev-vdW-DF2's tests of this slab with Cl, CO and an adatom, a finer k-mesh than the energies' moved an energy of adsorption by up to 0.01 eV (0.5%), a wider cell (where the site was the same) by 0.01 eV (0.6%), and more held layers by 0.07 eV (3.3%), where the percentages are of those energies' mean size.", "method": "Plane-wave PAW DFT in our DFT code. rev-vdW-DF2 made the structures and vibrations, from starts that learned potentials proposed, and r²SCAN+rVV10, optB88-vdW and RPBE are single points on those structures. optB88-vdW is close kin to rev-vdW-DF2, so their agreement shows little. RPBE has no dispersion, so it binds large fragments too weakly, to the slab and to each other. A star marks what is adsorbed. Energies are electronic, with no zero-point energy unless they say so. PET-MAD ran with D3 dispersion. The slab is Ru64, with its lowest 32 atoms held, in a cell of 1.02 nm² by 22.5 Å, with a dipole correction. Its k-mesh is 2×2 shifted for structures and 3×3 shifted for energies, which are extrapolated from a Gaussian smearing of 0.2 eV. Each energy had a search for lower electronic states. rev-vdW-DF2's also tested for a magnet, and the other methods have spin only where it found one. In a bond or a structure the slab's atoms are marked (s) and the layer's (l), and z is from the slab's highest atom under the layer alone. Atoms count as bonded within 1.22 times the sum of their covalent radii plus 0.1 Å, and hollows of different stacking aren't told apart. Wavenumbers are with the slab held still, so by the reduced mass the stretch of a bond to one of its atoms is too low, by up to about half where that atom is much the lighter. The layer is held still too, so the stretch of a heavy atom's bond to one of its light atoms can be several times too low. The layer's copies are spectators, and whatever the equation names is added to them. Every structure has that same count, which stay whole on the slab but are arranged anew, and its energy is taken against the layer alone, as its own search arranged it, which needn't be the lowest way. What is added can squeeze the spectators into the rest of a small cell, which can cost more than on a wide face at this coverage. Only a metal atom that is added, bare or in a complex, may bond to spectators, and not if one of its ligands is their like. Any other bond to one counts as another species, and so as another step. Whether such a layer would form, or last at a process's temperature, isn't tested here.", "the_layer_alone_in_rev-vdW-DF2": {"copies_by_their_bonds": {"F to 3 Ru": 6, "F to 1 Ru": 4}}, "known_errors": ["Against 9 binding energies of H, O and small molecules on Ru, Rh and Ir, derived from measurements, the mean absolute error was 0.33 eV (29% of the mean size) in rev-vdW-DF2, 0.49 (43%) in r²SCAN+rVV10, 0.33 (29%) in optB88-vdW and 0.29 (25%) in RPBE. In rev-vdW-DF2, all of them were too strong. RPBE's error is mostly that of NH₃ and two alkanes, which it binds too weakly or not at all. In rev-vdW-DF2, 7 differences between them of over 0.2 eV (0.61 on average) were 25% off, and 100% had the right sign. So rev-vdW-DF2 missed our pass mark (0.2 eV and 25%, with differences under 50% off and 85% right in sign). Trends between faces are barely tested. No measured case had a halogen, a precursor or a large ligand, or was on Mo or a compound.", "That check is of clean faces. Among spectators only two values were checked, water's binding among O on Ru and CO's barrier to burning among O on Rh (with 0.44 of a layer, against the measured 0.5), and the mean absolute error was 0.18 eV (20% of the mean size) in rev-vdW-DF2, 0.33 (37%) in r²SCAN+rVV10, 0.18 (21%) in optB88-vdW and 0.27 (30%) in RPBE. These are too few for a pass.", "A lower arrangement may exist. A fragment that is no step's reactant has seldom had such a start.", "Of 161 random states and tops on covered faces, a search twice as long from another seed found one lower by over 0.1 eV for 29 (18%), by 1.12 eV at most, and only a higher one for 25. It found one for 1 of the 2 that had none.", "In 14 random cases with no spin in the narrower cells, VASP's r²SCAN+rVV10 gave the saddles' heights over their two ends within 0.008 eV of this program's on average (1.0% of their mean size), and 0.04 eV at worst."], "search": "The learned potential PET-MAD relaxed 56 starts, and then 32 changes to the lowest. Another learned potential relaxed the lowest again. DFT relaxed 3 of the proposed structures.", "reaction": "2 NH3(g) → NH2NH* + 1.5 H2(g)", "its_energy_eV": {"covered": {"rev-vdW-DF2": -0.53, "r²SCAN+rVV10": -0.54, "optB88-vdW": -0.54, "RPBE": 0.7, "range": "1.24 eV, 215% of their mean size (0.01 eV without RPBE)", "signs": "differ, but only by RPBE's"}, "clean": {"rev-vdW-DF2": 0.04, "r²SCAN+rVV10": 0.05, "optB88-vdW": 0.08, "RPBE": 1.09}}, "rise_from_the_clean_face_eV": {"rev-vdW-DF2": -0.57, "r²SCAN+rVV10": -0.6, "optB88-vdW": -0.62, "RPBE": -0.38, "range": "0.24 eV, 44% of their mean size (0.05 eV without RPBE)", "signs": "agree"}, "in_rev-vdW-DF2": {"bonded": "N to 2 Ru; N to 1 Ru", "bonded_on_the_clean_face": "N to 2 Ru; N to 1 Ru", "bonds_to_the_slab_Å": {"N1–Ru(s)": [2.07, 2.08], "N3–Ru(s)": [2.15]}, "own_bonds_Å": {"N1–H2": 1.04, "N1–N3": 1.43, "N3–H4": 1.04, "N3–H5": 1.04}, "bader_charge_e": 0.01, "bader_charges_e": {"N1": -0.66, "H2": 0.44, "N3": -0.7, "H4": 0.46, "H5": 0.46}, "work_function_eV": {"the_layer_alone": 7.27, "with_it": 6.34}, "wavenumbers_cm-1": "235 255 409 437 548 749 766 959 1063 1245 1268 1525 3136 3242 3244", "to_the_nearest_spectators_Å": ["H4–F(l) 1.89", "H5–F(l) 1.90", "H2–F(l) 2.15"], "structure_Å": "N1 0.00 0.00 1.65; H2 -0.01 0.67 2.44; N3 0.00 -1.39 2.01; H4 0.88 -1.66 2.48; H5 -0.88 -1.65 2.49; Ru(s) -1.28 0.38 0.07; Ru(s) 1.27 0.39 0.06; Ru(s) -0.01 -1.95 -0.06; F(l) 2.67 -1.93 1.94; F(l) -2.68 -1.92 1.94; F(l) -0.01 2.76 1.92"}, "run_times": ["a search for a fragment's layers with the learned potential PET-MAD (88 atoms): 1,569 s on 16 vCPUs (AMD EPYC).", "anneals by molecular dynamics, and relaxations with a learned potential, and not DFT (74 atoms): 100 s on one shared H100.", "relaxations with a learned potential, and not DFT, 2 runs (74 to 79 atoms): 1 to 2 s each on one shared H100.", "rev-vdW-DF2 relaxation of a slab in our DFT code, 7 runs (74 to 79 atoms): 46 to 137 s each on 16 vCPUs (AMD EPYC, Intel Xeon).", "rev-vdW-DF2 single point on a slab in our DFT code, with a search for lower electronic states, 3 runs (74 to 79 atoms): 87 to 633 s each on 16 vCPUs (AMD EPYC, Intel Xeon).", "a search for a fragment's poses with the learned potential PET-MAD (69 atoms): 149 s on 16 vCPUs (AMD EPYC).", "a search for a fragment's poses among spectators with the learned potential PET-MAD (79 atoms): 253 s on 16 vCPUs (Intel Xeon).", "r²SCAN+rVV10 single point on a slab in our DFT code, with a search for lower electronic states, 2 runs (74 to 79 atoms): 110 to 673 s each on 16 vCPUs (AMD EPYC, Intel Xeon).", "optB88-vdW single point on a slab in our DFT code, with a search for lower electronic states, 2 runs (74 to 79 atoms): 39 to 46 s each on 16 vCPUs (AMD EPYC).", "RPBE single point on a slab in our DFT code, with a search for lower electronic states, 2 runs (74 to 79 atoms): 26 to 87 s each on 16 vCPUs (AMD EPYC, Intel Xeon).", "rev-vdW-DF2 force constants of an adsorbate by finite differences in our DFT code (79 atoms): 1,600 s on 16 vCPUs (Intel Xeon)."]}